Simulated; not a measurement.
{"formula": "BeCr2S4", "space_group": "Fd-3m", "property": "relaxed structure and formation energy", "method": {"name": "r²SCAN", "program": "dft", "known_error": "On compounds other than oxides and halides in our tests, it missed measured formation enthalpies by 0.06 eV per atom and volumes by 1.6% on average. Its competing phases and elements may have used any of our builds. Put on one zero, their energies agreed within 0.13 meV per atom in nine of ten, but about one magnetic run in fifty ended in another state."}, "notes": ["A learned potential took the relaxation's first steps, and DFT finished it. No distortion of lower symmetry was looked for, except any that an order of spins or orbitals brings, so the crystal may be unstable against one.", "The hull is built from a list of measured and predicted phases of these elements, in the same method. Most of those were relaxed by a learned potential and then loosely by DFT, which in a few left the potential's cell as it was.", "In our tests the cohesive energies of 22 transition metals missed by 0.4 eV per atom on average, and a compound carries its elements' errors in proportion.", "The formation energy is relative to hcp Be, antiferromagnetic bcc Cr and orthorhombic S₈.", "Our list of phases has no other structure of this formula, so none was compared.", "Its gap is called direct or indirect in the zone of the magnetic cell, which is twice as large as the crystal's primitive cell and folds its bands.", "r²SCAN can choose the wrong magnetic order, or give one to a crystal that really has none."], "caution": "Some of these results are doubtful; see the notes after them.", "structure": {"origin_choice": 2, "cell": {"a": 9.683}, "sites": [["Be", "8a", 0.125, 0.125, 0.125], ["Cr", "16d", 0.5, 0.5, 0.5], ["S", "32e", 0.2526, 0.2526, 0.2526]], "relaxed_in": "r²SCAN", "before_relaxation": {"source": "a guess, made by putting other elements into another crystal's structure, and relaxing or resizing it with learned potentials", "space_group": "Fd-3m", "origin_choice": 2, "cell": {"a": 9.711}, "sites": [["Be", "8a", 0.125, 0.125, 0.125], ["Cr", "16d", 0.5, 0.5, 0.5], ["S", "32e", 0.2532, 0.2532, 0.2532]]}}, "values": {"formation_energy_eV_per_atom": -1.103, "energy_above_hull_meV_per_atom": 0, "cohesive_energy_eV_per_atom": 4.33, "band_gap_eV": 1.55, "gap_is_direct": true, "least_direct_gap_eV": 1.55, "density_g_per_cm3": 3.53, "volume_Å3_per_atom": 16.21, "magnetic_order": "antiferromagnetic", "kind_of_order_is_decided_in_this_method": true, "net_moment_μB_per_formula_unit": 0.0, "dimensions_of_bonding": 3, "is_polar": false, "nearest_neighbours_Å": {"Be–S": 2.14, "Cr–S": 2.4}, "neighbours": {"Be": "4 S at 2.14 Å [BeS₄ tetrahedron]", "Cr": "6 S at 2.40 Å [CrS₆ octahedron]", "S": "1 Be at 2.14 Å and 3 Cr at 2.40 Å"}, "shortest_distances_of_other_pairs_Å": {"Cr–Cr": 3.42}, "lowest_mixture_of_other_formulas": [{"formula": "Cr2S3", "space_group": "R-3", "share_of_atoms": 0.714, "formation_energy_eV_per_atom": -1.044, "structure_is_from": "the Materials Project"}, {"formula": "BeS", "space_group": "F-43m", "share_of_atoms": 0.286, "formation_energy_eV_per_atom": -1.222, "structure_is_from": "the Materials Project"}], "energy_above_that_mixture_meV_per_atom": -9}, "notes_on_the_results": {"notes": ["Through its 4 S, Be shares corners with 12 Cr. Through its 6 S, Cr shares edges with 6 Cr, and corners with 6 Be.", "The relaxed crystal is itself among the listed phases, one built by analogy with a form of MgCr₂S₄.", "In its magnetic order, a distortion shifts atoms by up to 0.01 Å, which is averaged out in the structure that is given.", "Without a U, the gap in r²SCAN of a compound with moments on an open d shell can be several times too narrow."]}, "run_times": {"relaxation_and_ground_state": ["The learned potential PET-OMat, first guess at the structure, which DFT may not use (14 atoms): 7 s on 4 vCPUs (Intel Xeon).", "r²SCAN single point, 9 runs: from 4 s (14 atoms, 4×4×4 k-mesh, light settings) to 12 s (14 atoms, 6×6×6 k-mesh, spin-polarised) on 4 vCPUs, summing to 77 s.", "r²SCAN single point, 2 runs (28 atoms, 108 k-points, spin-polarised): 10 to 14 s each on 16 vCPUs (AMD EPYC).", "r²SCAN relaxation, 3 runs (spin-polarised, 5 steps): from 8 s (14 atoms, 5×5×5 k-mesh) to 15 s (28 atoms, 36 k-points) on 16 vCPUs, summing to 32 s.", "r²SCAN single point with band energies, 2 runs (28 atoms, 108 k-points, spin-polarised): 20 s (bands at 11 k-points) and 34 s (bands at 33 k-points) on 16 vCPUs.", "Together these used 35 vCPU-minutes."]}}